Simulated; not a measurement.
{"material": "amorphous In₄₆Zn₃₃Sn₂₁ oxide", "family": "amorphous oxide semiconductors", "design": {"base": "In", "second": "Sn", "second_percent": 21, "third": "Zn", "third_percent": 33, "fourth": null, "fourth_percent": 0}, "nominal_atomic_percent": {"In": 18.85, "O": 59.02, "Sn": 8.61, "Zn": 13.52}, "method": "One cell of this glass, which learned potentials quenched from the melt and DFT then relaxed. One cell's values scatter about the glass's. Springs kept the hot anions from pairing. So fast a quench leaves more disorder than a real glass has, and the composition may really crystallise or unmix. VASP then calculated the cells in r²SCAN+rVV10 at one k-point, without spin. A cell counts as relaxed if no force is over 0.15 eV/Å. A learned potential proposes how the ions follow a strain or a field, and directions in which it slides are pinned. That can leave one cell's modulus a fifth too high. The moduli are Voigt's averages, an upper bound. Neighbours are counted within 1.32 times the cation's usual distance to its three nearest anions, and their means are over the cations. The mean bond length averages each kind of bond's median. The formation energy is from the elements' crystals and molecules, whose runs had their own cutoff and k-meshes, with no correction. The electrons' responses are plain r²SCAN's. ε∞ is from our DFT code, by perturbation theory on a 3×3×3 mesh, with the cells as VASP had relaxed them. The ions' part of κ is VASP's, with Born charges from a finite field at one k-point. The spectrum is VASP's, of independent electrons on a 3×3×3 mesh, with the empty bands raised by HSE06's shift. Tauc's line is fitted where α is 30,000 to 200,000 per cm, and no gap is given where it ends well below the cells' lowest transitions. The index is at 633 nm, from our DFT code's ε∞, with that spectrum's dispersion.", "check_against_measurements": {"summary": "Against measurements on dense films and bulk glasses of oxides and oxynitrides, this method's mean error, and its root-mean-square error in a change, were: density 1% low and 5% (45 cases); Young's modulus 18% low and 21% (29 cases); index 1% high and 3% (34 cases); dielectric constant κ 3% low and 37% (76 cases); Tauc gap 13% low and 23% (31 cases, and 1 with no value). Over amorphous materials of all sorts, they were 1% high and 2% for 50 bond lengths, and 1% high and 13% for 53 coordination numbers. No formation energy or thermal conductivity was compared. Those cases had ε∞ from VASP's finite field at one k-point, so the index and κ with our DFT code's ε∞ haven't been compared with measurements.", "properties": {"density": {"bar": "met", "least_change_taken_as_resolved": "12%"}, "Young's modulus": {"bar": "missed, with an error in a change of 21% (23% among films), against a bar of 11% and 64% for predicting no change", "least_change_taken_as_resolved": "26%"}, "refractive index": {"bar": "missed, with an error in a change of 4.1% among films, against a bar of 3.5% and 19% for predicting no change", "least_change_taken_as_resolved": "7%"}, "dielectric constant κ": {"bar": "missed, with an error in a change of 37% (45% among films), against a bar of 15% and 90% for predicting no change", "least_change_taken_as_resolved": "57%"}, "mean bond length": {"bar": "missed, with an error in a change of 2.7% among films, against a bar of 2% and 22% for predicting no change", "least_change_taken_as_resolved": "4%"}, "mean coordination number": {"bar": "missed, with an error in a change of 13% (15% among films), against a bar of 10% and 69% for predicting no change", "least_change_taken_as_resolved": "17%"}}}, "atoms_in_the_cell": {"In": 18, "O": 58, "Sn": 9, "Zn": 13}, "density_g_per_cm3": 6.493, "youngs_modulus_gpa": 113.746, "mean_coordination": 5.2, "mean_bond_length_angstrom": 2.09, "formation_energy_ev_per_atom": -1.724, "static_dielectric_constant": 15.281, "refractive_index": 2.163, "bulk_modulus_gpa": 103.036, "shear_modulus_gpa": 43.216, "electronic_dielectric_constant": 4.39, "hse06_gap_between_levels_at_gamma_ev": 2.092, "failures": [], "structure_from_the_learned_potential": {"cubic_cell_side_angstrom": 10.806, "positions_angstrom": {"In": [[5.256, 9.487, 6.05], [6.132, 6.233, 6.595], [1.484, 1.435, 8.238], [10.61, 10.591, 2.628], [10.448, 9.57, 7.176], [8.027, 10.368, 4.712], [6.664, 5.091, 3.409], [6.541, 2.514, 5.744], [2.646, 4.246, 9.809], [6.216, 2.239, 9.895], [8.356, 8.152, 1.158], [2.948, 1.424, 0.683], [4.001, 10.097, 9.18], [8.0, 2.281, 2.341], [1.109, 4.432, 6.842], [9.526, 6.412, 8.284], [1.612, 7.685, 4.677], [3.199, 10.144, 3.126]], "O": [[9.259, 4.736, 9.448], [4.738, 3.81, 9.429], [10.539, 6.758, 3.773], [4.528, 7.672, 6.973], [0.362, 3.335, 5.01], [2.592, 8.449, 9.169], [5.315, 4.248, 6.262], [8.774, 0.348, 6.628], [7.885, 5.844, 5.109], [9.447, 8.835, 5.535], [4.811, 0.842, 10.352], [3.5, 5.95, 0.18], [3.524, 3.375, 0.896], [8.488, 3.125, 5.702], [9.733, 6.551, 0.902], [2.577, 3.182, 7.637], [9.292, 1.105, 3.814], [1.491, 2.482, 10.151], [5.229, 5.421, 1.92], [7.248, 6.467, 0.01], [6.032, 9.735, 8.024], [10.399, 8.167, 8.86], [1.144, 1.506, 2.241], [2.412, 6.584, 2.989], [0.644, 0.477, 6.139], [1.279, 9.375, 3.386], [5.434, 6.334, 8.891], [3.047, 1.125, 4.495], [8.9, 9.221, 2.972], [5.092, 8.794, 10.454], [6.298, 2.935, 3.636], [2.427, 10.356, 0.025], [1.433, 8.486, 6.583], [1.464, 7.903, 0.755], [1.744, 5.674, 8.558], [10.17, 9.948, 0.668], [3.204, 0.342, 7.617], [6.851, 3.806, 0.3], [8.47, 4.358, 2.557], [7.664, 7.237, 7.71], [5.258, 6.262, 4.542], [8.123, 1.386, 9.375], [4.539, 8.823, 2.134], [6.772, 8.612, 4.84], [3.294, 3.775, 3.742], [0.25, 10.69, 8.874], [7.293, 0.643, 1.293], [1.197, 4.704, 1.483], [7.407, 7.079, 2.722], [9.43, 2.886, 0.595], [3.516, 9.187, 4.954], [10.328, 5.7, 6.556], [4.338, 0.771, 2.158], [6.178, 0.483, 5.208], [2.398, 5.989, 5.916], [7.823, 9.149, 10.266], [10.613, 2.7, 7.676], [6.051, 1.97, 7.726]], "Sn": [[0.83, 9.229, 10.165], [8.609, 4.863, 0.541], [6.527, 8.027, 9.216], [3.25, 4.94, 2.071], [9.996, 1.841, 5.871], [8.648, 7.542, 4.288], [2.665, 7.219, 7.616], [0.621, 6.569, 1.946], [5.488, 5.326, 10.652]], "Zn": [[0.466, 2.92, 1.063], [9.478, 2.789, 9.252], [8.644, 0.103, 10.708], [1.728, 2.436, 3.94], [3.861, 5.04, 5.102], [4.527, 2.086, 3.563], [4.454, 3.084, 7.609], [7.293, 0.408, 7.871], [2.479, 10.643, 5.886], [5.542, 7.801, 3.373], [9.489, 4.706, 5.114], [3.487, 7.95, 0.544], [5.575, 10.397, 1.065]]}}, "structure_relaxed_by_dft": {"cubic_cell_side_angstrom": 10.791, "positions_angstrom": {"In": [[5.235, 9.498, 6.045], [6.124, 6.243, 6.575], [1.489, 1.432, 8.218], [10.597, 10.573, 2.622], [10.427, 9.563, 7.169], [8.009, 10.359, 4.698], [6.651, 5.084, 3.413], [6.544, 2.521, 5.745], [2.631, 4.245, 9.805], [6.206, 2.236, 9.88], [8.333, 8.143, 1.163], [2.954, 1.418, 0.681], [4.007, 10.073, 9.164], [7.989, 2.277, 2.342], [1.102, 4.431, 6.832], [9.517, 6.403, 8.264], [1.601, 7.662, 4.674], [3.187, 10.131, 3.116]], "O": [[9.221, 4.728, 9.423], [4.721, 3.802, 9.425], [10.511, 6.731, 3.768], [4.523, 7.683, 6.987], [0.372, 3.343, 4.989], [2.578, 8.447, 9.154], [5.325, 4.246, 6.255], [8.758, 0.36, 6.607], [7.871, 5.836, 5.109], [9.433, 8.83, 5.529], [4.798, 0.841, 10.33], [3.488, 5.944, 0.181], [3.528, 3.365, 0.902], [8.485, 3.137, 5.676], [9.713, 6.54, 0.9], [2.571, 3.178, 7.614], [9.287, 1.112, 3.803], [1.492, 2.471, 10.135], [5.222, 5.41, 1.92], [7.233, 6.457, 0.015], [6.029, 9.723, 8.015], [10.384, 8.159, 8.846], [1.155, 1.485, 2.236], [2.401, 6.569, 2.989], [0.643, 0.481, 6.134], [1.271, 9.347, 3.378], [5.439, 6.307, 8.871], [3.048, 1.117, 4.495], [8.887, 9.211, 2.968], [5.087, 8.768, 10.438], [6.3, 2.933, 3.633], [2.428, 10.329, 0.041], [1.428, 8.478, 6.574], [1.45, 7.883, 0.75], [1.724, 5.67, 8.558], [10.156, 9.93, 0.667], [3.205, 0.325, 7.598], [6.839, 3.799, 0.308], [8.466, 4.355, 2.56], [7.66, 7.237, 7.691], [5.241, 6.256, 4.543], [8.112, 1.39, 9.365], [4.528, 8.81, 2.131], [6.755, 8.6, 4.853], [3.294, 3.762, 3.734], [0.25, 10.685, 8.866], [7.284, 0.639, 1.298], [1.194, 4.691, 1.469], [7.382, 7.072, 2.721], [9.414, 2.874, 0.593], [3.514, 9.153, 4.933], [10.314, 5.702, 6.528], [4.339, 0.768, 2.155], [6.16, 0.495, 5.185], [2.394, 5.977, 5.915], [7.811, 9.137, 10.251], [10.604, 2.701, 7.657], [6.042, 1.97, 7.717]], "Sn": [[0.827, 9.217, 10.151], [8.594, 4.855, 0.539], [6.519, 8.012, 9.199], [3.246, 4.932, 2.075], [9.985, 1.848, 5.851], [8.626, 7.534, 4.289], [2.66, 7.211, 7.611], [0.615, 6.553, 1.94], [5.476, 5.318, 10.639]], "Zn": [[0.464, 2.901, 1.06], [9.48, 2.782, 9.24], [8.637, 0.107, 10.69], [1.738, 2.433, 3.927], [3.854, 5.019, 5.105], [4.54, 2.069, 3.567], [4.447, 3.092, 7.599], [7.292, 0.403, 7.867], [2.463, 10.604, 5.872], [5.514, 7.796, 3.38], [9.5, 4.713, 5.051], [3.476, 7.944, 0.557], [5.577, 10.374, 1.065]]}}, "run_times": ["r²SCAN response to a field in our DFT code, 4 runs (98 to 102 atoms): 28 to 34 s each on one H100."]}